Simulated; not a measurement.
{"formula": "Nb6CoRu5", "space_group": "C2/m", "property": "electric field gradients and quadrupole couplings", "method": {"name": "r²SCAN", "program": "dft", "known_error": "In our tests on 74 crystals, none a known magnet or with a U, 83 quadrupole couplings lay typically 10% from the measured ones, but small ones can be far off, and in four salts with nearly degenerate d orbitals Fe's Mössbauer splittings were mostly 1.6 to 3 times too large."}, "notes": ["The gradients are for atoms at rest. Vzz is the tensor's principal value of largest size. A coupling is the size of eQVzz/h, for the isotope's tabulated quadrupole moment Q (Stone, IAEA, INDC(NDS)-0833, 2021). A site's number counts its element's sites in the structure's order.", "The gradients are those of the magnetic state, whose order, uneven filling of the orbitals or slight distortion can give a site a gradient or an asymmetry that the structure's symmetry forbids. Where it makes a site's atoms differ, the largest is given. An NQR line leaves out the hyperfine field of that order, which would split it.", "The remaining notes are on the crystal's structure and ground state.", "r²SCAN puts the magnetic metals Cr, Fe and Co too low in energy beside many of their compounds, so one that has been made can seem unstable, most of all where that element is among its competing phases.", "r²SCAN can give a metal moments that are too large, or that the real one lacks, and can choose the wrong order."], "caution": "Some of these results are doubtful; see the notes after them.", "structure": {"cell": {"a": 13.84, "b": 6.123, "c": 4.52, "beta": 102.67}, "sites": [["Nb", "4g", 0, 0.2478, 0], ["Nb", "8j", 0.1604, 0.251, 0.6878], ["Co", "2c", 0, 0, 0.5], ["Ru", "2d", 0, 0.5, 0.5], ["Ru", "4i", 0.1715, 0, 0.2027], ["Ru", "4i", 0.3242, 0, 0.7961]], "relaxed_in": "r²SCAN", "starting_structure": "a calculated one from the Alexandria database"}, "values": {"sites": {"Nb1": {"Vzz_1e21_V_per_m2": -1.4, "asymmetry": 0.64, "Vzz_axis": "at 74° to its shortest bond (to Co)", "isotope": "93Nb", "quadrupole_coupling_size_MHz": 10.8, "highest_NQR_line_MHz": 1.75}, "Nb2": {"Vzz_1e21_V_per_m2": 0.81, "asymmetry": 0.97, "Vzz_axis": "at 62° to its shortest bond (to Ru)", "isotope": "93Nb", "quadrupole_coupling_size_MHz": 6.31, "highest_NQR_line_MHz": 0.967}, "Co": {"Vzz_1e21_V_per_m2": 1.81, "asymmetry": 0.94, "isotope": "59Co", "quadrupole_coupling_size_MHz": 18.4, "highest_NQR_line_MHz": 3.56}, "Ru1": {"Vzz_1e21_V_per_m2": 4.48, "asymmetry": 0.86, "isotope": "101Ru", "quadrupole_coupling_size_MHz": 49.9, "highest_NQR_line_MHz": 13.5}, "Ru2": {"Vzz_1e21_V_per_m2": 1.94, "asymmetry": 0.91, "isotope": "101Ru", "quadrupole_coupling_size_MHz": 21.5, "highest_NQR_line_MHz": 5.78}, "Ru3": {"Vzz_1e21_V_per_m2": -1.27, "asymmetry": 0.88, "isotope": "101Ru", "quadrupole_coupling_size_MHz": 14.1, "highest_NQR_line_MHz": 3.8}}}, "ground_state": {"method": "r²SCAN", "program": "dft", "energy_above_hull_meV_per_atom": 59, "magnetic_order": "ferromagnetic", "kind_of_order_is_decided_in_this_method": false}, "notes_on_the_results": {"notes": ["At Nb1, a coarser mesh of k-points changes the gradient by 5%.", "At Nb2, a coarser mesh of k-points changes the gradient by 8%.", "By Löwdin's projections, Nb1's d orbitals hold 4.27 electrons, and dxy + dx²−y² − (dxz + dyz)/2 − dz² is −0.12, with z along the axis of Vzz; Nb2's d orbitals hold 4.18 electrons, and dxy + dx²−y² − (dxz + dyz)/2 − dz² is −0.04, with z along the axis of Vzz. These counts move charge from anions to cations, so they compare only between sites with like neighbours, and to about 0.03 electron. A positive imbalance makes Vzz more positive, but uneven p orbitals, which aren't counted, often outweigh it.", "At Co, Ru1, Ru2 and Ru3, a coarser mesh of k-points may change the gradient by up to a quarter, or by 0.04 × 10²¹ V/m² where it is small.", "Where the asymmetry is near 1, Vzz's sign and axis say little.", "The remaining notes are on the crystal's structure and ground state.", "The magnetic order is undecided, since the lowest states are too close to rank with confidence."]}, "run_times": {"this_property": ["r²SCAN single point with electric field gradients, 2 runs (12 atoms, spin-polarised): 74 s (540 k-points) and 2.9 min (1,125 k-points) on 16 vCPUs (AMD EPYC).", "r²SCAN single point (12 atoms, 576 k-points, spin-polarised): 1.8 min on 16 vCPUs (Intel Xeon).", "Together these used 94 vCPU-minutes."]}}